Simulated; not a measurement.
{"formula": "C8H8ClCuN2", "space_group": "P-1", "property": "relaxed structure and formation energy", "method": {"name": "r²SCAN+rVV10", "program": "dft", "known_error": "On molecular and organic crystals with hydrogen in our tests, none with a Hubbard U, it put 14 formation energies 0.1 eV per atom below their measured enthalpies, and made volumes 5% too small, on average. Its competing phases and elements may have used any of our builds. Put on one zero, their energies agreed within 0.13 meV per atom in nine of ten, but about one magnetic run in fifty ended in another state."}, "notes": ["The hull is built from a list of measured and predicted phases of these elements, in the same method. Most of those were relaxed by a learned potential and then loosely by DFT, which in a few left the potential's cell as it was.", "In our tests the cohesive energies of 22 transition metals missed by 0.4 eV per atom on average, and a compound carries its elements' errors in proportion.", "The formation energy leaves out zero-point energy, which matters with so much hydrogen, and in our tests those of compounds rich in N–H bonds lay 0.06 to 0.19 eV per atom below their measured enthalpies.", "The cohesive energy is relative to free atoms, and not to free molecules.", "An organic compound can lie far above the hull and still keep, since its bonds change only over high barriers.", "The groups are judged by their atoms' distances, and leave out bonds to metals.", "A label such as N1 counts that element's sites, in the structure's order.", "The formation energy is relative to N₂ molecules, H₂ molecules, fcc Cu, graphite and Cl₂ molecules.", "Our list of phases has no other structure of this formula, so none was compared.", "r²SCAN binds monovalent Cu in halides too weakly against divalent Cu and the metal, by 0.3 to 0.5 eV for each Cu atom in our tests against measurement. So it makes the real CuCl, CuBr and CuI unstable, and halides with less Cu too stable.", "r²SCAN+rVV10 puts Cu's and Ag's filled d levels too high, so such a compound's gap is typically 0.6 to 1.1 eV too narrow, and can close."], "values": {"formation_energy_eV_per_atom": -0.131, "energy_above_hull_meV_per_atom": 170, "cohesive_energy_eV_per_atom": 4.9, "band_gap_eV": 3.08, "gap_is_direct": false, "least_direct_gap_eV": 3.13, "density_g_per_cm3": 1.82, "volume_Å3_per_atom": 10.56, "magnetic_order": "none", "covalent_groups_of_non_metals_per_formula_unit": {"C8H8N2": 1}, "dimensions_of_bonding": 0, "is_polar": false, "nearest_neighbours_Å": {"N–H": 1.02, "H–C": 1.08, "N–C": 1.33, "N–Cu": 1.85, "Cu–Cl": 2.09}, "neighbours": {"N1": "2 C at 1.33 and 1.39 Å (106° apart) and 1 Cu at 1.85 Å", "N2": "1 H at 1.02 Å and 2 C at 1.35 and 1.38 Å (C–N–C 109°)", "H1, H2, H3, H5, H6, H7 and H8": "1 C at 1.08 to 1.09 Å", "H4": "1 N at 1.02 Å, facing 1 Cl at 2.17 Å (N–H···Cl 170°)", "Cu1": "2 N at 1.85 Å (180° apart)", "Cu2": "2 Cl at 2.09 Å (180° apart)", "C1": "3 H at 1.09 Å and 1 C at 1.48 Å", "C2": "2 N at 1.33 and 1.35 Å and 1 C at 1.48 Å", "C3 and C4": "2 C at 1.39 to 1.41 Å and 1 N at 1.38 to 1.39 Å", "C5, C6, C7 and C8": "1 H at 1.08 Å and 2 C at 1.39 to 1.40 Å (C–C–C 116 to 122°)", "Cl": "1 Cu at 2.09 Å"}, "lowest_mixture_of_other_formulas": [{"formula": "C", "share_of_atoms": 0.388}, {"formula": "NH4Cl", "space_group": "P-43m", "share_of_atoms": 0.3, "formation_energy_eV_per_atom": -0.706, "structure_is_from": "the Materials Project"}, {"formula": "NH3", "space_group": "P2_13", "share_of_atoms": 0.2, "formation_energy_eV_per_atom": -0.365, "structure_is_from": "the Materials Project"}, {"formula": "CH4", "space_group": "I-43m", "share_of_atoms": 0.062, "formation_energy_eV_per_atom": -0.258, "structure_is_from": "the Materials Project"}, {"formula": "Cu", "share_of_atoms": 0.05}], "energy_above_that_mixture_meV_per_atom": 170}, "measured": ["Measured at 295 K: a = 7.251 Å, b = 7.487 Å, c = 9.706 Å, α = 112.63°, β = 98.79° and γ = 103.83° (Goreshnik et al., Acta Crystallographica E, 2004; COD 2203263). The relaxed volume is 7.0% smaller. In the measured cell, the relaxed fractional coordinates put every atom but H within 0.08 Å of its measured place, and every H within 0.59 Å. A measured place of H is often rough, above all where it was found with X-rays, which hardly see H and put it too near the atom that it is bonded to.", "Measured: volume 11.36 Å³/atom (295 K, diffraction)."], "structure": {"cell": {"a": 6.979, "b": 7.355, "c": 9.464, "alpha": 113.62, "beta": 97.05, "gamma": 102.53}, "sites": [["N", "2i", 0.1234, 0.2431, 0.9916], ["N", "2i", 0.2061, 0.4817, 0.9058], ["H", "2i", 0.0664, 0.0543, 0.6374], ["H", "2i", 0.0832, 0.7751, 0.3528], ["H", "2i", 0.1517, 0.9703, 0.287], ["H", "2i", 0.2067, 0.5516, 0.8314], ["H", "2i", 0.291, 0.3476, 0.315], ["H", "2i", 0.3857, 0.0358, 0.6039], ["H", "2i", 0.4809, 0.8868, 0.1174], ["H", "2i", 0.479, 0.2997, 0.5055], ["Cu", "1a", 0, 0, 0], ["Cu", "1g", 0, 0.5, 0.5], ["C", "2i", 0.0254, 0.8592, 0.2932], ["C", "2i", 0.0982, 0.286, 0.8676], ["C", "2i", 0.256, 0.4213, 0.1163], ["C", "2i", 0.3091, 0.5735, 0.0623], ["C", "2i", 0.3329, 0.4638, 0.2725], ["C", "2i", 0.4395, 0.7703, 0.1598], ["C", "2i", 0.4626, 0.6609, 0.3711], ["C", "2i", 0.4852, 0.1889, 0.6843], ["Cl", "2i", 0.1965, 0.7426, 0.7069]], "relaxed_in": "r²SCAN+rVV10", "before_relaxation": {"source": "a measured one from the Crystallography Open Database", "space_group": "P-1", "cell": {"a": 7.251, "b": 7.487, "c": 9.706, "alpha": 112.63, "beta": 98.79, "gamma": 103.83}, "sites": [["N", "2i", 0.1253, 0.2437, 0.9913], ["N", "2i", 0.2082, 0.4796, 0.9082], ["H", "2i", 0.0178, 0.0245, 0.6721], ["H", "2i", 0.0189, 0.792, 0.3549], ["H", "2i", 0.1609, 0.9043, 0.2853], ["H", "2i", 0.2024, 0.5414, 0.8436], ["H", "2i", 0.3075, 0.3392, 0.3006], ["H", "2i", 0.3952, 0.0558, 0.6172], ["H", "2i", 0.4701, 0.8767, 0.1312], ["H", "2i", 0.4774, 0.2881, 0.5191], ["Cu", "1a", 0, 0, 0], ["Cu", "1g", 0, 0.5, 0.5], ["C", "2i", 0.0267, 0.8594, 0.2884], ["C", "2i", 0.1003, 0.2854, 0.8706], ["C", "2i", 0.2578, 0.4216, 0.1142], ["C", "2i", 0.311, 0.571, 0.0622], ["C", "2i", 0.3363, 0.4661, 0.2684], ["C", "2i", 0.4421, 0.7658, 0.1577], ["C", "2i", 0.4662, 0.6588, 0.3637], ["C", "2i", 0.4816, 0.1923, 0.6905], ["Cl", "2i", 0.1963, 0.7337, 0.7089]]}}, "notes_on_the_results": {"notes": ["DFT reaches this structure both by itself and after a learned potential has taken the relaxation's first steps. No distortion of lower symmetry was looked for, except any that an order of spins or orbitals brings, so the crystal may be unstable against one.", "Its volume ends 7% smaller than in the measured structure from which it began. The calculation leaves out thermal and zero-point expansion.", "The strongest bonds, judged by their lengths, form separate CuC₁₆N₄H₁₆ and CuCl₂ groups, and the shortest contact between those is H–Cl at 2.17 Å. Between atoms other than H it is N–Cl at 3.19 Å.", "No moments survive from a start with parallel spins.", "The band gap is indirect, from the zone-boundary point k = (0.5, −0.5, 0.5) to a point near k = (−0.57, 0.27, 0.1). The least direct gap lies at the zone-boundary point k = (0.5, 0, 0). Here k is in the reciprocal axes of the conventional cell."]}, "run_times": {"relaxation_and_ground_state": ["The learned potential PET-MAD, first guess at the structure, which DFT may not use (40 atoms): 33 s on 4 vCPUs (AMD EPYC).", "r²SCAN+rVV10 single point, 2 runs (40 atoms, spin-polarised): 15 s (3×3×3 k-mesh) and 20 s (24 k-points) on 16 vCPUs (AMD EPYC).", "r²SCAN+rVV10 relaxation, 5 runs (40 atoms): from 13 s (24 k-points, 2 steps) to 46 s (3×3×3 k-mesh, 18 steps) on 16 vCPUs (AMD EPYC), summing to 2.2 min.", "r²SCAN+rVV10 single point with band energies, 3 runs (40 atoms, 24 k-points): from 10 s (bands at 15 k-points) to 17 s (bands at 106 k-points) on 16 vCPUs (AMD EPYC), summing to 43 s.", "Together these used 58 vCPU-minutes."]}}